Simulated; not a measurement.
{"formula": "InUCl6", "space_group": "R-3", "property": "electric field gradients and quadrupole couplings", "method": {"name": "r²SCAN+U (U = 1 eV on uranium)", "program": "dft", "known_error": "In our tests on 74 crystals, none a known magnet or with a U, 83 quadrupole couplings lay typically 10% from the measured ones, but small ones can be far off, and in four salts with nearly degenerate d orbitals Fe's Mössbauer splittings were mostly 1.6 to 3 times too large."}, "notes": ["The gradients are for atoms at rest. Vzz is the tensor's principal value of largest size. A coupling is the size of eQVzz/h, for the isotope's tabulated quadrupole moment Q (Stone, IAEA, INDC(NDS)-0833, 2021).", "Spin–orbit coupling is left out, which can move the gradients at and beside In and U. In our tests it moved some heavy elements' by next to nothing, and Bi's in Bi₂Se₃ by over half.", "The gradients are those of the magnetic state, whose order, uneven filling of the orbitals or slight distortion can give a site a gradient or an asymmetry that the structure's symmetry forbids. Where it makes a site's atoms differ, the largest is given. An NQR line leaves out the hyperfine field of that order, which would split it.", "The remaining notes are on the crystal's structure and ground state.", "The ground state's moments on uranium are the spins alone, without the orbital moments that spin–orbit coupling brings. The real moments on uranium, and their order, may be quite different, or they may vanish.", "In our tests on UO₂, CeO₂ and CeF₃, the gap in r²SCAN+U was about 1 to 3 eV too narrow (against the measured gaps in Chen and Kaltsoyannis, J. Phys. Chem. C 126, 11426, 2022; Lukens et al., Chemical Science, 2023; and Itoh et al., Journal of Luminescence, 2009).", "With spin–orbit coupling a gap in r²SCAN+U is usually too narrow, so it needn't be nearer the real one than the gap without.", "r²SCAN+U can choose the wrong magnetic order, or give one to a crystal that really has none."], "caution": "The crystal's structure or ground state is in some doubt; see the notes after the results.", "values": {"sites": {"In": {"Vzz_1e21_V_per_m2": 0.21, "asymmetry": 0.05, "isotope": "115In", "quadrupole_coupling_size_MHz": 3.99, "highest_NQR_line_MHz": 0.664}, "U": {"Vzz_1e21_V_per_m2": null}, "Cl": {"Vzz_1e21_V_per_m2": 6.04, "asymmetry": 0.35, "Vzz_axis": "at 14° to its shortest bond (to U)", "isotope": "35Cl", "quadrupole_coupling_size_MHz": 11.9, "highest_NQR_line_MHz": 6.09}}}, "structure": {"cell": {"a": 6.851, "c": 19.299}, "sites": [["In", "3a", 0, 0, 0], ["U", "3b", 0, 0, 0.5], ["Cl", "18f", 0.0118, 0.3873, 0.0907]], "relaxed_in": "r²SCAN+U (U = 1 eV on uranium)", "starting_structure": "a calculated one from the Open Quantum Materials Database"}, "ground_state": {"method": "r²SCAN+U", "program": "dft", "energy_above_hull_meV_per_atom": 186, "magnetic_order": "antiferromagnetic"}, "notes_on_the_results": {"notes": ["In 10²¹ V/m², Vzz comes out as −1.19 (asymmetry 0.03) at U. That isn't given as a value, since the f shell may be partly filled, and this calculation can't be relied on for which of its orbitals are filled.", "By Löwdin's projections, Cl's p orbital along the axis of Vzz holds 1.66 electrons, and the two across it 1.81 each on average. These counts move charge from anions to cations, so they compare only between sites with like neighbours, and to about 0.03 electron. In our tests an imbalance of under 0.2 electron followed the gradient poorly.", "The remaining notes are on the crystal's structure and ground state.", "The electrons with a U may settle in several states, and this is the lowest that a search found in this cell."]}, "run_times": {"this_property": ["r²SCAN+U single point with electric field gradients (16 atoms, 100 k-points, spin-polarised): 53 s on 16 vCPUs (Intel Xeon).", "r²SCAN+U single point (16 atoms, 100 k-points, spin-polarised): 60 s on 16 vCPUs (Intel Xeon).", "Together these used 30 vCPU-minutes."]}}